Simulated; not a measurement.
{"formula": "HfFeZn2", "space_group": "Cmcm", "property": "magnetocrystalline anisotropy and orbital moments", "method": {"name": "r²SCAN with spin–orbit coupling, in the projected form, by second variation, summed by tetrahedra", "program": "dft", "known_error": "On 20 ferromagnetic metals in our tests, given their measured structures and orders, it had the measured easy direction for 16 and the anisotropy constant within a factor of two for 10, but another order can reverse its sign. r²SCAN has no unique form for spins that can tilt. On 60 random magnets with small cells, in the DFT code but with smearing, older PAW data and coarser k-meshes, the spin–orbit part in its multicollinear form, which we trust less, differed from the projected form's by a median of 21%, and had the other sign for 6. In the projected form, second variation came within 10% of self-consistent runs for 56 of the 58 of those that had both."}, "notes": ["These values belong to the calculated collinear order, which may well not be the real one, and another order would have others.", "The anisotropy field is 2K/M, the magnetic hardness is √(K/μ₀M²), and the bound on the energy product is for a coercivity as large as that field.", "With so heavy an element, second variation can be a third off a self-consistent result.", "The anisotropy is for 0 K, and includes the dipolar energy. We haven't tested the orbital moments against measurements.", "The remaining notes are on the crystal's structure and ground state.", "r²SCAN puts the magnetic metals Cr, Fe and Co too low in energy beside many of their compounds, so one that has been made can seem unstable, most of all where that element is among its competing phases.", "r²SCAN can give a metal moments that are too large, or that the real one lacks, and can choose the wrong order."], "caution": "The crystal's structure or ground state is in some doubt; see the notes after the results.", "values": {"anisotropy_constant_MJ_per_m3": 1.74, "anisotropy_energy_meV_per_magnetic_atom": 0.67, "easy_axis": "b", "hard_axis": "a", "direction_is_clear_of_the_k_point_error": true, "anisotropy_field_T": 12, "magnetic_hardness_parameter": 3.98, "bound_on_the_energy_product_kJ_per_m3": 28, "spin_magnetisation_T": 0.37, "orbital_moments_μB": {"spins along b": {"Hf": -0.008, "Fe": 0.065, "Zn": -0.003}, "spins along c": {"Hf": -0.039, "Fe": 0.081, "Zn": 0.0}}}, "structure": {"cell": {"a": 4.191, "b": 9.401, "c": 6.236}, "sites": [["Hf", "4c", 0, 0.0837, 0.25], ["Fe", "4c", 0, 0.793, 0.25], ["Zn", "8f", 0, 0.3727, 0.0549]], "relaxed_in": "r²SCAN", "starting_structure": "a guess, made by putting other elements into a known structure and scaling its cell"}, "ground_state": {"method": "r²SCAN", "program": "dft", "energy_above_hull_meV_per_atom": 177, "magnetic_order": "ferromagnetic", "kind_of_order_is_decided_in_this_method": false}, "notes_on_the_results": {"notes": ["Spin–orbit coupling is added to the collinear state by second variation. In r²SCAN the spin moments within atomic spheres are Hf −0.26, Fe 2.57 μB.", "The easiest direction is b. Spins along c cost 0.67 meV per magnetic atom more, and along a, the hardest, 1.24. The barrier between the first two is K = 1.74 MJ/m³, to within about 0.10 from the k-points and how they are summed.", "In meV per magnetic atom, the energy along c less that along b is made of +0.76 from spin–orbit coupling in second variation with smearing, −0.07 from removing the smearing and −0.02 from the dipolar fields between the atoms (without a sample's shape). Half the change in each element's spin–orbit energy is Hf +0.82, Fe +0.02, Zn −0.10. That splits what two elements cause together equally between them, and would add up to the first part if second order were exact.", "Orbital moments are means over a site's atoms, projected on orthogonalised (Löwdin) atomic orbitals, in second variation, and positive where parallel to the atom's spin.", "The dipolar part is summed over the spin density of the run without spin–orbit coupling. It leaves out each atom's field on itself, taking an atom to be all the points that lie nearest to it.", "In its projected form, r²SCAN sees the spin density only along the direction that is being tested, so a tilt of the spins away from that direction has no exchange field.", "The finest k-mesh has 2,880 points. The directions' energies are summed on it by tetrahedra, which have no smearing but converge more slowly with the k-mesh. The density, the spin and orbital moments and the elements' shares have a Gaussian smearing of 0.1 eV. The PAW data and the cutoff, of 561 eV, are the defaults of the DFT code.", "The remaining notes are on the crystal's structure and ground state.", "The crystal's relaxation moved far from the starting structure.", "The magnetic order is undecided, since the lowest states are too close to rank with confidence."]}, "run_times": {"this_property": ["r²SCAN single point (8 atoms, 360 k-points, spin-polarised): 29 s on 4 vCPUs (Intel Xeon).", "NumPy and SciPy, dipolar sum over the spin density: 3 s on 4 vCPUs (Intel Xeon).", "r²SCAN single point with force-theorem magnetic anisotropy, continued from the converged state (8 atoms, 360 k-points, 2,880-point k-mesh for the non-self-consistent bands, spin-polarised): 4.8 min on 4 vCPUs (Intel Xeon).", "Together these used 21 vCPU-minutes."]}}